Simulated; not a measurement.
{"formula": "Sc2ZrCoCu2Al3", "space_group": "Amm2", "property": "relaxed structure and formation energy", "method": {"name": "r²SCAN", "program": "dft", "known_error": "On magnetic metals in our tests, it missed measured formation enthalpies by 0.08 eV per atom and volumes by 2% on average. Its competing phases and elements may have used any of our builds. Put on one zero, their energies agreed within 0.13 meV per atom in nine of ten, but about one magnetic run in fifty ended in another state."}, "notes": ["A learned potential took the relaxation's first steps, and DFT finished it. No distortion of lower symmetry was looked for, except any that an order of spins or orbitals brings, so the crystal may be unstable against one.", "The hull is built from a list of measured and predicted phases of these elements, in the same method. Most of those were relaxed by a learned potential and then loosely by DFT, which in a few left the potential's cell as it was.", "In our tests the cohesive energies of 22 transition metals missed by 0.4 eV per atom on average, and a compound carries its elements' errors in proportion.", "The states at the Fermi level are averaged over about 0.1 eV.", "A label such as Al1 counts that element's sites, in the structure's order.", "Our list of phases has no other structure of this formula, so none was compared.", "r²SCAN puts the magnetic metals Cr, Fe and Co too low in energy beside many of their compounds, so one that has been made can seem unstable, most of all where that element is among its competing phases. In our tests, the formation energies of CoSb, Co₂P, Zr₂Co, HfCo₂, FeGe, FeSi and Cr₃Si lay about 0.1 to 0.2 eV per atom above measured ones, but those of Pt's alloys with Cr or Fe (CrPt₃, FePt, FePt₃ and Fe₃Pt) lay about as far below.", "r²SCAN can give a metal moments that are too large, or that the real one lacks, and can choose the wrong order."], "structure": {"cell": {"a": 4.003, "b": 11.348, "c": 6.457}, "sites": [["Sc", "4d", 0, 0.2042, 0], ["Zr", "2a", 0, 0, 0.3912], ["Co", "2a", 0, 0, 0.7977], ["Cu", "4e", 0.5, 0.1669, 0.2977], ["Al", "2b", 0.5, 0, 0.037], ["Al", "4e", 0.5, 0.1189, 0.6779]], "relaxed_in": "r²SCAN", "before_relaxation": {"source": "a calculated one from the Open Quantum Materials Database", "space_group": "Amm2", "cell": {"a": 3.792, "b": 11.713, "c": 6.671}, "sites": [["Sc", "4d", 0, 0.2036, 0], ["Zr", "2a", 0, 0, 0.3902], ["Co", "2a", 0, 0, 0.7993], ["Cu", "4e", 0.5, 0.1679, 0.2979], ["Al", "2b", 0.5, 0, 0.0406], ["Al", "4e", 0.5, 0.1201, 0.6769]]}}, "values": {"formation_energy_eV_per_atom": -0.472, "energy_above_hull_meV_per_atom": 31, "cohesive_energy_eV_per_atom": 4.59, "band_gap_eV": 0.0, "states_at_fermi_level_per_eV_per_atom": 0.75, "unenhanced_sommerfeld_coefficient_mJ_per_K2_per_mol_of_atoms": 1.77, "density_g_per_cm3": 5.07, "volume_Å3_per_atom": 16.3, "magnetic_order": "ferromagnetic", "kind_of_order_is_decided_in_this_method": true, "net_moment_μB_per_formula_unit": 1.0, "dimensions_of_bonding": 3, "is_polar": true, "nearest_neighbours_Å": {"Cu–Al": 2.51, "Co–Al": 2.53, "Zr–Co": 2.62, "Sc–Co": 2.66}, "neighbours": {"Sc": "1 Co at 2.66 Å, 4 Cu (2 at 2.80 and 2 at 2.81 Å), 6 Al (2 at 3.04, 2 at 3.06 and 2 at 3.07 Å), 2 Sc at 3.39 Å and 2 Zr at 3.43 Å", "Zr": "1 Co at 2.62 Å, 4 Cu at 2.82 Å, 6 Al at 3.04 Å and 4 Sc at 3.43 Å", "Co": "6 Al (2 at 2.53 and 4 at 2.54 Å), 1 Zr at 2.62 Å and 2 Sc at 2.66 Å", "Cu": "3 Al (1 at 2.51, 1 at 2.53 and 1 at 2.55 Å), 4 Sc (2 at 2.80 and 2 at 2.81 Å) and 2 Zr at 2.82 Å", "Al1": "2 Co at 2.53 Å, 2 Cu at 2.53 Å, 2 Al at 2.68 Å, 2 Zr at 3.04 Å and 4 Sc at 3.07 Å", "Al2": "2 Cu at 2.51 and 2.55 Å, 2 Co at 2.54 Å, 2 Al at 2.68 and 2.70 Å, 2 Zr at 3.04 Å and 4 Sc (2 at 3.04 and 2 at 3.06 Å)"}, "shortest_distances_of_other_pairs_Å": {"Cu–Cu": 3.74}, "lowest_mixture_of_other_formulas": [{"formula": "ScCuAl", "space_group": "P-62m", "share_of_atoms": 0.622, "formation_energy_eV_per_atom": -0.493, "structure_is_by_analogy": true}, {"formula": "Co2ZrAl", "space_group": "Fm-3m", "share_of_atoms": 0.207, "formation_energy_eV_per_atom": -0.513, "structure_is_from": "the Materials Project"}, {"formula": "Zr2CuAl3", "space_group": "R-3m", "share_of_atoms": 0.089, "formation_energy_eV_per_atom": -0.569, "structure_is_by_analogy": true}, {"formula": "Zr4Al3", "space_group": "P6/mmm", "share_of_atoms": 0.052, "formation_energy_eV_per_atom": -0.512, "structure_is_from": "the Materials Project"}, {"formula": "Sc2CoAl", "space_group": "P4/mmm", "share_of_atoms": 0.03, "formation_energy_eV_per_atom": -0.435, "structure_is_from": "Alexandria"}], "energy_above_that_mixture_meV_per_atom": 31}, "notes_on_the_results": {"notes": ["The formation energy is relative to hcp Sc (ferromagnetic in r²SCAN, unlike the real metal; the moments lower that metal by about 40 meV per Sc atom), ω-Zr (lower in r²SCAN than its usual form), ferromagnetic fcc Co (lower in r²SCAN than its usual form), fcc Cu and fcc Al."]}, "run_times": {"relaxation_and_ground_state": ["The learned potential PET-OMat, first guess at the structure, which DFT may not use (9 atoms): 9 s on 4 vCPUs (AMD EPYC).", "r²SCAN single point, 8 runs (9 atoms): from 22 s (224 k-points, light settings) to 77 s (384 k-points, spin-polarised, light settings) on 4 vCPUs (Intel Xeon), summing to 6.2 min.", "r²SCAN single point, 6 runs (spin-polarised): from 19 s (9 atoms, 704 k-points) to 2.5 min (18 atoms, 352 k-points) on 16 vCPUs (AMD EPYC), summing to 6.0 min.", "r²SCAN relaxation, 2 runs (spin-polarised): 23 s (9 atoms, 288 k-points, 8 steps) and 90 s (18 atoms, 352 k-points, 5 steps) on 16 vCPUs (AMD EPYC).", "r²SCAN single point, 3 runs (18 atoms, spin-polarised, light settings): from 52 s (144 k-points) to 1.7 min (128 k-points) on 16 vCPUs (AMD EPYC), summing to 3.8 min.", "r²SCAN single point with band energies (9 atoms, 704 k-points, bands at 237 k-points, spin-polarised): 37 s on 16 vCPUs (AMD EPYC).", "Together these used 3.7 vCPU-hours."]}}